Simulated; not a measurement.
{"formula": "KNaLaNbO5", "space_group": "P4/nmm", "property": "point defect", "of": {"defect": "K vacancy"}, "method": {"name": "HSE06 supercell at one k-point, with the atoms held where r²SCAN left them after a search in PBEsol, and corrected for its size", "program": "VASP 6.6.1, with our DFT code for the band gap and the permittivities, and pydefect 0.10.1 for the correction", "known_error": "This sort of defect wasn't checked systematically, but donors' levels deeper than 0.1 eV were 0.3 eV from measured ones on average, and anion vacancies' 0.5 eV; it binds localised holes less deeply than our study in r²SCAN, by up to 2 eV in the widest gaps."}, "notes": ["Charges from +1 to −1 were calculated, in a supercell of 72 atoms whose images lie 11.6 Å apart. There, at one mean-value k-point, away from Γ, VASP relaxed five defect structures with PBEsol, and then, with r²SCAN, the best at each charge that the defect held. A relaxation stops, often at its first step in the second functional, once it is predicted to gain under 4 meV more in the first or 8 meV in the second, and that gain is counted. One that runs out of steps may have up to 50 meV left. The size correction (after Kumagai and Oba) uses a static permittivity of 13.7 to 13.9 by axis.", "In such a compound of Nb, HSE06's gap may be too wide as well as too narrow, and the levels' depths err with it.", "The remaining notes are on the crystal's structure and ground state.", "In a wide-gap oxide of Ti, V, Nb, Ta, Mo or W, the gap in r²SCAN is typically 0 to 15% below the measured edge of absorption, by our tests."], "caution": "Some of these results are doubtful; see the notes after them.", "values": {"host_band_gap_eV": 5.07, "stable_charges": [0, -1], "further_charges_may_be_stable": true, "transition_levels": [{"charges": "0/-1", "above_valence_band_eV": 0.83, "below_conduction_band_eV": 4.24}]}, "structure": {"origin_choice": 2, "cell": {"a": 5.796, "c": 8.271}, "sites": [["K", "2a", 0.75, 0.25, 0], ["Na", "2c", 0.25, 0.25, 0.2413], ["La", "2b", 0.75, 0.25, 0.5], ["Nb", "2c", 0.25, 0.25, 0.747], ["O", "2c", 0.25, 0.25, 0.9686], ["O", "8j", 0.0216, 0.0216, 0.6762]], "relaxed_in": "r²SCAN", "starting_structure": "a measured one from the Crystallography Open Database"}, "ground_state": {"method": "r²SCAN", "program": "our DFT code", "energy_above_hull_meV_per_atom": 0, "magnetic_order": "none"}, "notes_on_the_results": {"notes": ["VASP then ran HSE06 on two of the defect's structures and on the perfect cell, with the atoms held. Those are the states that were stable in r²SCAN or might become so, and the hybrid hasn't tested any other charge. The valence-band top is the perfect cell's highest level, moved by r²SCAN's step from its k-point to the true top, and the gap of 5.1 eV is HSE06's by our DFT code.", "As the Fermi level rises through the gap, the defect's charge goes from 0 to −1. (0/−1) lies 0.83 eV above the valence-band top and 4.24 eV below the conduction-band bottom. No positive state was found to be stable in the gap (but no starting structure put a second hole into the first one's distortion).", "Counting from the valence-band top, the study from r²SCAN's energies, in the same gap, has (0/−1) at 1.25 eV. That study's energy at a charge of 0 isn't plain r²SCAN's, whose self-interaction tends to spread a carrier. The trapped hole's energy is taken from its orbital, as calculated in the same structure without that carrier.", "At a charge of −1, its 12 nearest O (at first 2.91 to 3.38 Å away) move about 0.05 Å outwards, and its 4 nearest Na (at first 3.52 Å away) move about 0.1 Å inwards. At a charge of 0, with one unpaired electron and 89% of the atoms' spin on two O, its 12 nearest O (at first 2.91 to 3.38 Å away) move about 0.05 Å outwards, and its 4 nearest Na (at first 3.52 Å away) move about 0.1 Å inwards.", "With self-interaction taken out, the study in r²SCAN traps a hole 1.25 eV from the valence-band top, at a charge of 0. Methods can differ by half an eV or more on such a carrier, even on one structure.", "Much of the conduction-band bottom lies on La, whose 4f levels r²SCAN misplaces, so the defect's levels are less sure than usual.", "The study in r²SCAN has these doubts, which the hybrid hasn't tested. With the Fermi level at the valence-band top, Na on K's site and a distant vacancy of Na together cost 2.8 eV less, so there this vacancy may turn into such a pair."]}, "run_times": {"this_property": ["Our DFT code, r²SCAN single point (18 atoms, 36 k-points): 7 s on 4 vCPUs (Intel Xeon 6975P-C).", "Our DFT code, HSE06 single point (18 atoms, 32 k-points): 42 s on 16 vCPUs (AMD EPYC).", "Our DFT code, r²SCAN single point with band energies (18 atoms, 64 k-points, bands at 4 k-points): 12 s on 4 vCPUs (AMD EPYC).", "Our DFT code, r²SCAN DFPT Γ-point phonons, permittivity and Born charges with their ground state (18 atoms, 36 k-points, further k-points of its own for the field's response): 37 s on 16 vCPUs (AMD EPYC).", "pydefect, finite-size charge corrections, 12 runs: 2 to 3 s each on 4 vCPUs (AMD EPYC), summing to 31 s.", "Its runs, timed or not, include those on the perfect crystal, and the semilocal search for the defect's structures."]}}